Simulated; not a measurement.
{"formula": "NiTi3S6", "space_group": "R-3", "property": "Bader charges", "method": {"name": "r²SCAN, with Bader's analysis of the density", "program": "our DFT code", "known_error": "In our tests on over 100 crystals, our DFT code's and VASP's mean charges of an element differed by 0.01 e in the median, and by about 0.3 e at most, in perchlorates, where our DFT code's match a calculation with all the electrons."}, "notes": ["A Bader charge is not an oxidation state: in a salt it's usually smaller, and in an alloy it also counts how the atoms share the space.", "Our own script averages the atoms' charges, and gives any maximum of the density on a bond between two like atoms of a non-metal or metalloid to those atoms.", "Electrons between the atoms, as in an electride, count as an atom's unless the density has a maximum there.", "The remaining notes are on the crystal's structure and ground state.", "Without a U, r²SCAN can turn an insulating sulfide or selenide with moments into a metal, as r²SCAN did GaV₄S₈ in our tests, though most such metals had no gap in HSE06 either.", "r²SCAN can give a metal moments that are too large, or that the real one lacks, and can choose the wrong order."], "structure": {"cell": {"a": 5.902, "c": 17.081}, "sites": [["Ni", "3a", 0, 0, 0], ["Ti", "3b", 0, 0, 0.5], ["Ti", "6c", 0, 0, 0.1714], ["S", "18f", 0.003, 0.3295, 0.0826]], "relaxed_in": "r²SCAN", "starting_structure": "a measured one from the Crystallography Open Database"}, "values": {"mean_charges_e": {"Ni": 0.73, "Ti": 1.77, "S": -1.01}, "mean_basin_volumes_Å3": {"Ni": 10.3, "Ti": 8.9, "S": 22.5}}, "ground_state": {"method": "r²SCAN", "program": "our DFT code", "energy_above_hull_meV_per_atom": 0, "magnetic_order": "ferrimagnetic"}, "run_times": {"this_property": ["Our DFT code, r²SCAN single point with Bader charges (10 atoms, 648 k-points, spin-polarised): 29 s on 16 vCPUs (AMD EPYC)."]}}